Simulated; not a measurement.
{"formula": "Sr2Fe2F10·H2O", "space_group": "Cmce", "property": "electric field gradients and quadrupole couplings", "method": {"name": "r²SCAN+U (U = 2.5 eV on Fe)", "program": "dft", "known_error": "In our tests on 74 crystals, none a known magnet or with a U, 83 quadrupole couplings lay typically 10% from the measured ones, but small ones can be far off, and in four salts with nearly degenerate d orbitals Fe's Mössbauer splittings were mostly 1.6 to 3 times too large."}, "notes": ["The gradients are for atoms at rest. Vzz is the tensor's principal value of largest size. A coupling is the size of eQVzz/h, for the isotope's tabulated quadrupole moment Q (Stone, IAEA, INDC(NDS)-0833, 2021). A site's number counts its element's sites in the structure's order.", "The gradients are those of the magnetic state, whose order, uneven filling of the orbitals or slight distortion can give a site a gradient or an asymmetry that the structure's symmetry forbids. Where it makes a site's atoms differ, the largest is given. An NQR line leaves out the hyperfine field of that order, which would split it.", "Our tests had no ²H. Where water or a CH₃, NH₃ or NH₄ group turns, a measured coupling is an average, and can be far smaller.", "The remaining notes are on the crystal's structure and ground state.", "In our tests on five chlorides and bromides, the gap in r²SCAN with a U was up to 1.5 eV too narrow. We have tested no fluoride, whose gap may be several eV too narrow.", "r²SCAN+U can choose the wrong magnetic order, or give one to a crystal that really has none."], "caution": "Some of these results are doubtful; see the notes after them.", "structure": {"cell": {"a": 7.859, "b": 19.789, "c": 10.789}, "sites": [["Sr", "8e", 0.25, 0.2202, 0.25], ["Sr", "8f", 0, 0.1195, 0.5466], ["Fe", "8e", 0.25, 0.0342, 0.25], ["Fe", "8f", 0, 0.1822, 0.9369], ["O", "8f", 0, 0.0824, 0.9545], ["H", "16g", 0.1024, 0.0588, 0.9246], ["F", "8f", 0, 0.029, 0.212], ["F", "8f", 0, 0.18, 0.7536], ["F", "8f", 0, 0.1992, 0.1129], ["F", "8f", 0, 0.2189, 0.3986], ["F", "16g", 0.2001, 0.1055, 0.3649], ["F", "16g", 0.2112, 0.0342, 0.6248], ["F", "16g", 0.2416, 0.1885, 0.9218]], "relaxed_in": "r²SCAN+U (U = 2.5 eV on Fe)", "starting_structure": "a measured one from the Crystallography Open Database"}, "values": {"sites": {"Sr1": {"Vzz_1e21_V_per_m2": 1.67, "asymmetry": 0.45, "isotope": "87Sr", "quadrupole_coupling_size_MHz": 12.3, "highest_NQR_line_MHz": 2.02}, "Sr2": {"Vzz_1e21_V_per_m2": -3.81, "asymmetry": 0.97, "isotope": "87Sr", "quadrupole_coupling_size_MHz": 28.1, "highest_NQR_line_MHz": 4.3}, "Fe1": {"Vzz_1e21_V_per_m2": 5.2, "asymmetry": 0.18}, "Fe2": {"Vzz_1e21_V_per_m2": -1.7, "asymmetry": 0.35}, "O": {"Vzz_1e21_V_per_m2": -12.9, "asymmetry": 0.65, "Vzz_axis": "at 81° to the line to its nearest atom, an H", "isotope": "17O", "quadrupole_coupling_size_MHz": 8.01, "highest_NQR_line_MHz": 2.24}, "H": {"Vzz_1e21_V_per_m2": 3.2, "asymmetry": 0.13, "isotope": "2H", "quadrupole_coupling_size_MHz": 0.221, "highest_NQR_line_MHz": 0.173}, "F1": {"Vzz_1e21_V_per_m2": 11.9, "asymmetry": 0.07}, "F2": {"Vzz_1e21_V_per_m2": 5.99, "asymmetry": 0.24}, "F3": {"Vzz_1e21_V_per_m2": 6.81, "asymmetry": 0.37}, "F4": {"Vzz_1e21_V_per_m2": 4.87, "asymmetry": 0.19}, "F5": {"Vzz_1e21_V_per_m2": 6.2, "asymmetry": 0.37}, "F6": {"Vzz_1e21_V_per_m2": 6.01, "asymmetry": 0.71}, "F7": {"Vzz_1e21_V_per_m2": 6.18, "asymmetry": 0.46}}}, "ground_state": {"method": "r²SCAN+U", "program": "dft", "energy_above_hull_meV_per_atom": 0, "magnetic_order": "antiferromagnetic", "kind_of_order_is_decided_in_this_method": false}, "notes_on_the_results": {"notes": ["By Löwdin's projections, O's p orbital along the axis of Vzz holds 1.92 electrons, and the two across it 1.59 each on average. These counts move charge from anions to cations, so they compare only between sites with like neighbours, and to about 0.03 electron. In our tests such counts followed large changes of a gradient, but not always those of about 10%.", "Where the asymmetry is near 1, Vzz's sign and axis say little.", "The remaining notes are on the crystal's structure and ground state.", "The magnetic order is undecided, since the lowest states are too close to rank with confidence."]}, "run_times": {"this_property": ["r²SCAN+U single point with electric field gradients (68 atoms, 48 k-points, spin-polarised): 3.5 min on 16 vCPUs (AMD EPYC).", "r²SCAN+U single point (68 atoms, 48 k-points, spin-polarised): 5.0 min on 16 vCPUs (AMD EPYC).", "Together these used 2.3 vCPU-hours."]}}